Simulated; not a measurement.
{"formula": "Y2Nb2C3", "space_group": "C2/m", "property": "orbital make-up of the electronic states", "method": {"name": "r²SCAN, with Löwdin's projections of the states", "program": "our DFT code", "known_error": "In our tests on 61 crystals, our DFT code and VASP agreed within 0.05 eV on a centre and 1 point on a share nine times in ten, but another choice of orbitals often changes a share by 10 to 60% of itself, and typically moves a centre by 0.1 eV, or by 0.3 for an early metal's d and 0.7 for a metal's p."}, "notes": ["Our DFT code projects the states on free atoms' orbitals, made orthogonal by Löwdin's method, and our own script averages over energy, so counts and shares are approximate.", "A shell's centre is the mean energy of the middle 80% of its filled states, over all its element's atoms, and its marks are the means around their 10% and 90% points. Its count includes its share of the bonds, so a formally empty shell has one too.", "Energies are from the Fermi level, and states are counted down to −17 eV. A shell may have gaps between its marks, so its centre is a mean and needn't be a level. Weight in a distant band can pull a mark far out, and the centre too.", "Densities of states are of both spins, and are converged to about 5%, except beside narrow peaks and in dips. Those at the Fermi level are averaged over about 0.1 eV, so beside a steep edge they take in its tail.", "The rest of the states lies in shells that aren't named, such as most elements' outer s, or in no orbital, as between the atoms. Most metals' empty p shells aren't projected on, so their neighbours' counts and shares take in part of that weight.", "The d shell of Y is wide enough to take in part of the neighbours' states, so its weight in the filled states and at the Fermi level can be too high."], "structure": {"cell": {"a": 11.722, "b": 3.407, "c": 5.794, "beta": 108.24}, "sites": [["Y", "4i", 0.389, 0, 0.1639], ["Nb", "4i", 0.1486, 0, 0.335], ["C", "2a", 0, 0, 0], ["C", "4i", 0.2549, 0, 0.7302]], "relaxed_in": "r²SCAN", "starting_structure": "a calculated one, made by putting other elements into a structure from the Materials Project or the Crystallography Open Database and relaxing it with the learned potential PET-OMat"}, "values": {"filled_shells": {"Y 4d": {"electrons_per_atom": 2.0, "centre_eV": null, "lower_mark_eV": null, "upper_mark_eV": -0.5}, "Nb 4d": {"electrons_per_atom": 3.9, "centre_eV": null, "lower_mark_eV": null, "upper_mark_eV": -0.5}, "C 2p": {"electrons_per_atom": 3.2, "centre_eV": -2.94, "lower_mark_eV": -4.4, "upper_mark_eV": -1.5}}, "states_at_the_fermi_level_per_eV_per_atom": 0.42, "mean_states_per_eV_per_atom_in_ranges_from_the_fermi_level": {"−1.5 to 0 eV": 0.43, "−0.3 to 0 eV": 0.39, "0 to 0.3 eV": 0.48, "0 to 1.5 eV": 0.42}, "shares_at_the_fermi_level_percent": {"Nb 4d": 48, "Y 4d": 32, "C 2p": 12, "the rest": 8}, "states_at_the_fermi_level_per_eV_per_atom_of_its_element": {"Y 4d": 0.47, "Nb 4d": 0.7, "C 2p": 0.12}}, "ground_state": {"method": "r²SCAN", "program": "our DFT code", "energy_above_hull_meV_per_atom": 5, "magnetic_order": "none"}, "notes_on_the_results": {"notes": ["Part of Y 4d lies far down, among the s bands, which pull its lower mark down to −8.8 eV, and can pull its centre too, which comes out at −2.62 eV, so neither is given as a value.", "Part of Nb 4d lies far down, among the s bands, which pull its lower mark down to −7.8 eV, and can pull its centre too, which comes out at −2.91 eV, so neither is given as a value.", "Within 1.5 eV of the Fermi level the density of states, per eV and atom and averaged over about 0.1 eV, is highest (0.59) at +0.90 eV. It stays above half of that from −1.18 to +1.38 eV. Within 1.5 eV of the Fermi level it is lowest (0.24) at −1.25 eV."]}, "run_times": {"this_property": ["Our DFT code, r²SCAN single point with density of states (7 atoms, 847 k-points, 4,800-point k-mesh for the density of states): 28 s on 16 vCPUs (AMD EPYC)."]}}